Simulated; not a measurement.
{"formula": "Pd8SnAs2", "space_group": "C2/m", "property": "Bader charges", "method": {"name": "r²SCAN, with Bader's analysis of the density", "program": "our DFT code", "known_error": "In our tests on over 100 crystals, our DFT code's and VASP's mean charges of an element differed by 0.01 e in the median, and by about 0.3 e at most, in perchlorates, where our DFT code's match a calculation with all the electrons."}, "notes": ["Sites are numbered by element in the order of the structure's list, and are given only where an element's atoms differ by 0.05 e or more.", "A Bader charge is not an oxidation state: in a salt it's usually smaller, and in an alloy it also counts how the atoms share the space.", "Our own script averages the atoms' charges, and gives any maximum of the density on a bond between two like atoms of a non-metal or metalloid to those atoms.", "Electrons between the atoms, as in an electride, count as an atom's unless the density has a maximum there.", "The values leave out spin–orbit coupling."], "caution": "The crystal's structure or ground state is in some doubt; see the notes after the results.", "structure": {"cell": {"a": 14.554, "b": 4.063, "c": 6.379, "beta": 113.12}, "sites": [["Pd", "4i", 0.0946, 0, 0.4708], ["Pd", "4i", 0.1771, 0, 0.9533], ["Pd", "4i", 0.3193, 0, 0.7165], ["Pd", "4i", 0.4663, 0, 0.2397], ["Sn", "2a", 0, 0, 0], ["As", "4i", 0.3148, 0, 0.3223]], "relaxed_in": "r²SCAN", "starting_structure": "a guess, made by putting other elements into a known structure and scaling its cell"}, "values": {"mean_charges_e": {"Pd": -0.14, "Sn": 0.81, "As": 0.17}, "charges_of_unlike_sites_e": {"Pd1": -0.16, "Pd2": -0.15, "Pd3": -0.04, "Pd4": -0.23}, "mean_basin_volumes_Å3": {"Pd": 16.1, "Sn": 16.2, "As": 14.1}}, "ground_state": {"method": "r²SCAN", "program": "our DFT code", "energy_above_hull_meV_per_atom": 26, "magnetic_order": "none"}, "notes_on_the_results": {"notes": ["The remaining notes are on the crystal's structure and ground state.", "Another structure of this formula, one from Alexandria in space group P-1, lies 6 meV per atom below the crystal."]}, "run_times": {"this_property": ["Our DFT code, r²SCAN single point with Bader charges (11 atoms, 512 k-points): 10 s on 16 vCPUs (AMD EPYC)."]}}